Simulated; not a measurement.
{"formula": "ZnGaAlTe4", "space_group": "I-4", "property": "effective masses", "method": {"name": "r²SCAN+rVV10 without spin–orbit coupling or phonons, as the bare bands' conductivity masses, averaged over each edge's carriers at 300 K", "program": "The DFT code and BoltzTraP2 26.3.1", "known_error": "In our tests against HSE06 with spin–orbit coupling, r²SCAN's mean masses were 8% off for the electrons of 12 semiconductors and 13% off for the holes of nine, which were mostly too light."}, "notes": ["A carrier's mass is the harmonic mean over directions.", "The distance to the next band is the least at one k-point, among the states within 0.1 eV of the edge.", "Spin–orbit coupling on its heavy atoms can change the masses markedly.", "Spin–orbit coupling splits a degenerate valence top, and can make the holes' density-of-states mass lighter.", "Coordinates of k are in the reciprocal axes of the conventional cell.", "The remaining notes are on the crystal's structure and ground state.", "The gap in r²SCAN+rVV10 is typically 20 to 30% too narrow, by our tests.", "With spin–orbit coupling a gap in r²SCAN+rVV10 is usually too narrow, so it needn't be nearer the real one than the gap without."], "values": {"electron_mass_mₑ": 0.41, "electron_masses_by_direction_mₑ": {"in the ab plane": 0.39, "along c": 0.47}, "electron_density_of_states_mass_mₑ": 0.39, "effective_density_of_conduction_states_at_300_K_per_cm3": 6.2e+18, "conduction_bottom_at": "zone-boundary point k = (0, 0, 1)", "distance_to_the_next_conduction_band_eV": 0.56, "hole_mass_mₑ": 0.6, "hole_density_of_states_mass_mₑ": 2.0, "effective_density_of_valence_states_at_300_K_per_cm3": 7.1e+19, "valence_top_at": "Γ", "distance_to_the_next_valence_band_eV": 0.0}, "structure": {"cell": {"a": 5.985, "c": 11.837}, "sites": [["Zn", "2a", 0, 0, 0], ["Ga", "2c", 0, 0.5, 0.25], ["Al", "2b", 0, 0, 0.5], ["Te", "8g", 0.2341, 0.263, 0.6328]], "relaxed_in": "r²SCAN+rVV10", "starting_structure": "a calculated one from the Open Quantum Materials Database"}, "ground_state": {"method": "r²SCAN+rVV10", "program": "dft", "energy_above_hull_meV_per_atom": 1, "magnetic_order": "none"}, "notes_on_the_results": {"notes": ["Two bands meet at the valence top."]}, "run_times": {"this_property": ["r²SCAN+rVV10 single point with band energies, 2 runs (7 atoms, 4×4×4 k-mesh): 6 s (bands at 1 k-point) and 12 s (bands at 39 k-points) on 4 vCPUs (AMD EPYC).", "r²SCAN+rVV10 single point with band energies, 5 runs (7 atoms, 4×4×4 k-mesh): from 10 s (bands at 263 k-points) to 18 s (bands at 320 k-points) on 16 vCPUs (AMD EPYC), summing to 61 s.", "BoltzTraP2, band interpolation and Boltzmann transport (7 atoms, 4 bands, 793 irreducible k-points): 29 s on 4 vCPUs (AMD EPYC).", "Together these used 19 vCPU-minutes."]}}